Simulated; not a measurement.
{"series": "the reactions of one O vacancy (at O196, a vacancy of O) in a stack of amorphous Al₂O₃ on amorphous SiO₂, by the reagent", "what_changes": "the reagent", "about": "These values are gathered from the members' own records, and the series may have further members that aren't given here. A pair of members is compared in the methods that have both. The methods disagree on it if two put it in opposite orders, each by more than any stated margin, and it's otherwise too close to tell if one is within that margin. Signs are counted likewise. A percentage is null where the mean size is within the margin. Agreement between methods doesn't show that they're right.", "quantities": [{"quantity": "the barrier from the start, in eV", "methods_and_checks": [{"for": ["H that leaves", "a proton that strips its H"], "about": "Plane-wave PAW DFT, with waves that fade out about a cutoff of 510 eV and end at 561, the one k-point (¼, ¼, ¼) and 0.01 eV of Gaussian smearing. A learned potential proposed each route, and r²SCAN and HSE06 each relaxed its ends and its elastic band, unless a member's note says otherwise. The other hybrids are single points on HSE06's path, and the other functionals on r²SCAN's. Each member has its own lowest route, so the partner atoms can differ, as well as what the series changes. A route has a start and an end. Each is this route's own local minimum, with the reactants or the products side by side, and their lowest form can lie well under it. Against 10 measured activation energies of H₂'s reaction with dangling bonds and of the H's loss, with zero-point terms, HSE06 was 0.35 eV off on average (16% of their size). That missed our marks, but beat predicting no change between like cases. The others' mean misses were: HISS 0.36 eV (17%), r²SCAN 0.39 eV (18%). At the Si and Ge of a channel, its barriers counted from H₂ in the gas were on average 0.33 eV too low (21%), and its energies to free an H atom 0.48 eV too high (18%). Some of the measured barriers count from H₂ dissolved in the oxide, which could move that first error by 0.1 eV (6%) either way. Those are all in Si, SiGe, SiC or SiO₂, and no other material's, passivant's or step's energy was checked."}, {"for": ["H₂"], "about": "Plane-wave PAW DFT, with waves that fade out about a cutoff of 510 eV and end at 561, the one k-point (¼, ¼, ¼) and 0.01 eV of Gaussian smearing. A learned potential proposed each route, and r²SCAN and HSE06 each relaxed its ends and its elastic band, unless a member's note says otherwise. The other hybrids are single points on HSE06's path, and the other functionals on r²SCAN's. Each member has its own lowest route, so the partner atoms can differ, as well as what the series changes. A route has a start and an end. Each is this route's own local minimum, with the reactants or the products side by side, and their lowest form can lie well under it. A site alone was relaxed once from the clean stack's structure, with no search for lower forms. Against 10 measured activation energies of H₂'s reaction with dangling bonds and of the H's loss, with zero-point terms, HSE06 was 0.35 eV off on average (16% of their size). That missed our marks, but beat predicting no change between like cases. The others' mean misses were: HISS 0.36 eV (17%), r²SCAN 0.39 eV (18%). At the Si and Ge of a channel, its barriers counted from H₂ in the gas were on average 0.33 eV too low (21%), and its energies to free an H atom 0.48 eV too high (18%). Some of the measured barriers count from H₂ dissolved in the oxide, which could move that first error by 0.1 eV (6%) either way. Those are all in Si, SiGe, SiC or SiO₂, and no other material's, passivant's or step's energy was checked."}], "members": [{"member": "H that leaves", "note": "The step is H in the O vacancy → the vacancy + H on a nearby anion, in a cell of charge +1. In HSE06 the path passes a well of at least 0.40 eV, so it is more than one step, and only one of its tops was climbed. In r²SCAN the path passes a well of at least 0.24 eV, so it is more than one step, and only one of its tops was climbed. In r²SCAN another route's end, with the products placed otherwise, lies 0.71 eV under this one's, so the barrier from there is that much higher.", "HSE06": 1.8, "HISS": 2.01, "r²SCAN": 1.96}, {"member": "H₂", "note": "The step is the O vacancy + H₂ → 2 H on its cations.", "HSE06": 2.44, "HISS": 2.54, "r²SCAN": 2.39, "r²SCAN+rVV10": 2.39, "RPBE": 2.58}, {"member": "a proton that strips its H", "note": "The step is H in the O vacancy + H on a nearby anion → the vacancy + H₂, in a cell of charge +2. In HSE06 and r²SCAN the program warned that an end may lie above its minimum, which would make the barrier from it too low. In r²SCAN another route's end, with the products placed otherwise, lies 0.08 eV under this one's, so the barrier from there is that much higher.", "HSE06": 1.5, "HISS": 1.56, "r²SCAN": 1.48}], "agreement": {"margin": 0.05, "all methods": {"on_each_member's_sign": {"agree": 3, "disagree": 0}, "on_each_pair's_order": {"agree": 3, "disagree": 0}}, "HISS against HSE06": {"on_each_member's_sign": {"agree": 3, "disagree": 0}, "on_each_pair's_order": {"agree": 3, "disagree": 0}, "mean_difference": 0.123, "mean_absolute_difference_as_percent_of_the_mean_size": 6.4, "mean_absolute_difference_in_changes_between_members_as_percent_of_their_mean_size": 16.0}, "r²SCAN against HSE06": {"on_each_member's_sign": {"agree": 3, "disagree": 0}, "on_each_pair's_order": {"agree": 3, "disagree": 0}, "mean_difference": 0.03, "mean_absolute_difference_as_percent_of_the_mean_size": 4.0, "mean_absolute_difference_in_changes_between_members_as_percent_of_their_mean_size": 22.3}}}, {"quantity": "the reverse barrier, in eV", "methods_and_checks": [{"for": ["H that leaves", "a proton that strips its H"], "about": "Plane-wave PAW DFT, with waves that fade out about a cutoff of 510 eV and end at 561, the one k-point (¼, ¼, ¼) and 0.01 eV of Gaussian smearing. A learned potential proposed each route, and r²SCAN and HSE06 each relaxed its ends and its elastic band, unless a member's note says otherwise. The other hybrids are single points on HSE06's path, and the other functionals on r²SCAN's. Each member has its own lowest route, so the partner atoms can differ, as well as what the series changes. A route has a start and an end. Each is this route's own local minimum, with the reactants or the products side by side, and their lowest form can lie well under it. Against 10 measured activation energies of H₂'s reaction with dangling bonds and of the H's loss, with zero-point terms, HSE06 was 0.35 eV off on average (16% of their size). That missed our marks, but beat predicting no change between like cases. The others' mean misses were: HISS 0.36 eV (17%), r²SCAN 0.39 eV (18%). At the Si and Ge of a channel, its barriers counted from H₂ in the gas were on average 0.33 eV too low (21%), and its energies to free an H atom 0.48 eV too high (18%). Some of the measured barriers count from H₂ dissolved in the oxide, which could move that first error by 0.1 eV (6%) either way. Those are all in Si, SiGe, SiC or SiO₂, and no other material's, passivant's or step's energy was checked."}, {"for": ["H₂"], "about": "Plane-wave PAW DFT, with waves that fade out about a cutoff of 510 eV and end at 561, the one k-point (¼, ¼, ¼) and 0.01 eV of Gaussian smearing. A learned potential proposed each route, and r²SCAN and HSE06 each relaxed its ends and its elastic band, unless a member's note says otherwise. The other hybrids are single points on HSE06's path, and the other functionals on r²SCAN's. Each member has its own lowest route, so the partner atoms can differ, as well as what the series changes. A route has a start and an end. Each is this route's own local minimum, with the reactants or the products side by side, and their lowest form can lie well under it. A site alone was relaxed once from the clean stack's structure, with no search for lower forms. Against 10 measured activation energies of H₂'s reaction with dangling bonds and of the H's loss, with zero-point terms, HSE06 was 0.35 eV off on average (16% of their size). That missed our marks, but beat predicting no change between like cases. The others' mean misses were: HISS 0.36 eV (17%), r²SCAN 0.39 eV (18%). At the Si and Ge of a channel, its barriers counted from H₂ in the gas were on average 0.33 eV too low (21%), and its energies to free an H atom 0.48 eV too high (18%). Some of the measured barriers count from H₂ dissolved in the oxide, which could move that first error by 0.1 eV (6%) either way. Those are all in Si, SiGe, SiC or SiO₂, and no other material's, passivant's or step's energy was checked."}], "members": [{"member": "H that leaves", "note": "The step is H in the O vacancy → the vacancy + H on a nearby anion, in a cell of charge +1. In HSE06 the path passes a well of at least 0.40 eV, so it is more than one step, and only one of its tops was climbed. In r²SCAN the path passes a well of at least 0.24 eV, so it is more than one step, and only one of its tops was climbed. In r²SCAN another route's end, with the products placed otherwise, lies 0.71 eV under this one's, so the barrier from there is that much higher.", "HSE06": 0.42, "HISS": 0.47, "r²SCAN": 0.44}, {"member": "H₂", "note": "The step is the O vacancy + H₂ → 2 H on its cations.", "HSE06": 2.76, "HISS": 2.98, "r²SCAN": 2.74, "r²SCAN+rVV10": 2.73, "RPBE": 2.53}, {"member": "a proton that strips its H", "note": "The step is H in the O vacancy + H on a nearby anion → the vacancy + H₂, in a cell of charge +2. In HSE06 and r²SCAN the program warned that an end may lie above its minimum, which would make the barrier from it too low. In r²SCAN another route's end, with the products placed otherwise, lies 0.08 eV under this one's, so the barrier from there is that much higher.", "HISS": 0.3}]}, {"quantity": "the reaction energy, in eV", "methods_and_checks": [{"for": ["H that leaves", "a proton that strips its H"], "about": "Plane-wave PAW DFT, with waves that fade out about a cutoff of 510 eV and end at 561, the one k-point (¼, ¼, ¼) and 0.01 eV of Gaussian smearing. A learned potential proposed each route, and r²SCAN and HSE06 each relaxed its ends and its elastic band, unless a member's note says otherwise. The other hybrids are single points on HSE06's path, and the other functionals on r²SCAN's. Each member has its own lowest route, so the partner atoms can differ, as well as what the series changes. A route has a start and an end. Each is this route's own local minimum, with the reactants or the products side by side, and their lowest form can lie well under it. Against 10 measured activation energies of H₂'s reaction with dangling bonds and of the H's loss, with zero-point terms, HSE06 was 0.35 eV off on average (16% of their size). That missed our marks, but beat predicting no change between like cases. The others' mean misses were: HISS 0.36 eV (17%), r²SCAN 0.39 eV (18%). At the Si and Ge of a channel, its barriers counted from H₂ in the gas were on average 0.33 eV too low (21%), and its energies to free an H atom 0.48 eV too high (18%). Some of the measured barriers count from H₂ dissolved in the oxide, which could move that first error by 0.1 eV (6%) either way. Those are all in Si, SiGe, SiC or SiO₂, and no other material's, passivant's or step's energy was checked."}, {"for": ["H₂"], "about": "Plane-wave PAW DFT, with waves that fade out about a cutoff of 510 eV and end at 561, the one k-point (¼, ¼, ¼) and 0.01 eV of Gaussian smearing. A learned potential proposed each route, and r²SCAN and HSE06 each relaxed its ends and its elastic band, unless a member's note says otherwise. The other hybrids are single points on HSE06's path, and the other functionals on r²SCAN's. Each member has its own lowest route, so the partner atoms can differ, as well as what the series changes. A route has a start and an end. Each is this route's own local minimum, with the reactants or the products side by side, and their lowest form can lie well under it. A site alone was relaxed once from the clean stack's structure, with no search for lower forms. Against 10 measured activation energies of H₂'s reaction with dangling bonds and of the H's loss, with zero-point terms, HSE06 was 0.35 eV off on average (16% of their size). That missed our marks, but beat predicting no change between like cases. The others' mean misses were: HISS 0.36 eV (17%), r²SCAN 0.39 eV (18%). At the Si and Ge of a channel, its barriers counted from H₂ in the gas were on average 0.33 eV too low (21%), and its energies to free an H atom 0.48 eV too high (18%). Some of the measured barriers count from H₂ dissolved in the oxide, which could move that first error by 0.1 eV (6%) either way. Those are all in Si, SiGe, SiC or SiO₂, and no other material's, passivant's or step's energy was checked."}], "members": [{"member": "H that leaves", "note": "The step is H in the O vacancy → the vacancy + H on a nearby anion, in a cell of charge +1. In HSE06 the path passes a well of at least 0.40 eV, so it is more than one step, and only one of its tops was climbed. In r²SCAN the path passes a well of at least 0.24 eV, so it is more than one step, and only one of its tops was climbed. In r²SCAN another route's end, with the products placed otherwise, lies 0.71 eV under this one's, so the barrier from there is that much higher.", "HSE06": 1.38, "HISS": 1.54, "r²SCAN": 1.52}, {"member": "H₂", "note": "The step is the O vacancy + H₂ → 2 H on its cations.", "HSE06": -0.31, "HISS": -0.45, "r²SCAN": -0.35, "r²SCAN+rVV10": -0.35, "RPBE": 0.05}, {"member": "a proton that strips its H", "note": "The step is H in the O vacancy + H on a nearby anion → the vacancy + H₂, in a cell of charge +2. In HSE06 and r²SCAN the program warned that an end may lie above its minimum, which would make the barrier from it too low. In r²SCAN another route's end, with the products placed otherwise, lies 0.08 eV under this one's, so the barrier from there is that much higher."}]}]}